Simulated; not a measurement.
{"formula": "TaSbF10", "space_group": "P-1", "property": "dielectric response", "method": {"name": "r²SCAN perturbation theory for the field, and r²SCAN+rVV10 finite displacements for the vibrations, at 0 K", "program": "dft", "known_error": "In our tests against measurements, in r²SCAN, electronic permittivities under 5, in transition metals' compounds, were typically 10% off (4 crystals), and static ones under 20 were 4% off (85, mostly measured at room temperature)."}, "notes": ["The indices and the reflectance, at normal incidence, hold well below the gap and above the vibrations, and the polarisability is by Clausius and Mossotti's relation. A single permittivity is a mean over directions, and the single index and the reflectance follow from the mean electronic permittivity. The principal indices are listed lowest first, and the birefringence is their spread.", "Tensors have x along a and y in the plane of a and b, and a Born tensor is that of the atom at its site's listed position, with a row for each direction of the field. An element's sites are numbered in the structure's order.", "The listed frequencies are harmonic, at Γ and transverse, with each degenerate set given once. Stability away from Γ wasn't calculated.", "The values leave out spin–orbit coupling.", "The remaining notes are on the crystal's structure and ground state.", "The gap of a halide in r²SCAN+rVV10 is typically 25 to 35% too narrow, by our tests."], "caution": "The crystal's structure or ground state is in some doubt; see the notes after the results.", "structure": {"cell": {"a": 5.563, "b": 7.283, "c": 9.018, "alpha": 86.27, "beta": 72.08, "gamma": 79.37}, "sites": [["Ta", "2i", 0.1703, 0.3708, 0.2168], ["Sb", "2i", 0.4792, 0.2258, 0.6756], ["F", "2i", 0.0158, 0.7821, 0.8334], ["F", "2i", 0.0785, 0.3318, 0.4304], ["F", "2i", 0.2181, 0.5311, 0.0445], ["F", "2i", 0.1726, 0.4281, 0.7135], ["F", "2i", 0.2182, 0.9443, 0.3483], ["F", "2i", 0.283, 0.0619, 0.6421], ["F", "2i", 0.3485, 0.5751, 0.2842], ["F", "2i", 0.3743, 0.1916, 0.8914], ["F", "2i", 0.4326, 0.6917, 0.5305], ["F", "2i", 0.4838, 0.2207, 0.166]], "relaxed_in": "r²SCAN+rVV10", "starting_structure": "a guess, made by putting other elements into another crystal's structure, and relaxing or resizing it with learned potentials"}, "values": {"static_permittivity": 5.33, "electronic_permittivity": 2.13, "ionic_permittivity": 3.19, "refractive_index": 1.46, "principal_refractive_indices": [1.452, 1.462, 1.469], "birefringence": 0.017, "reflectance_below_the_gap": 0.035, "electronic_polarisability_Å3_per_formula_unit": 11.2, "static_permittivity_tensor": [[7.02, -0.12, 0.01], [-0.12, 4.84, 0.61], [0.01, 0.61, 4.12]], "electronic_permittivity_tensor": [[2.14, -0.01, 0.01], [-0.01, 2.11, 0], [0.01, 0, 2.15]], "born_charges_e": [{"site": "Ta", "mean": 4.9, "tensor": [[5.06, -0.08, 0.02], [-0.06, 4.58, 0], [0.01, 0.05, 5.06]]}, {"site": "Sb", "mean": 4.25, "tensor": [[4.34, -0.05, 0.09], [-0.05, 4.53, 0.2], [0.07, 0.2, 3.89]]}, {"site": "F1", "mean": -0.84, "tensor": [[-1.15, -0.5, -0.2], [-0.48, -0.84, -0.15], [-0.2, -0.18, -0.53]]}, {"site": "F2", "mean": -0.93, "tensor": [[-0.56, 0.02, -0.02], [0.01, -0.53, 0.23], [-0.02, 0.1, -1.69]]}, {"site": "F3", "mean": -0.93, "tensor": [[-0.58, 0.01, -0.01], [0, -0.79, 0.39], [0, 0.59, -1.42]]}, {"site": "F4", "mean": -1.21, "tensor": [[-1.54, 1.0, 0.32], [0.86, -1.41, -0.29], [0.28, -0.31, -0.67]]}, {"site": "F5", "mean": -0.8, "tensor": [[-0.83, 0.23, 0.01], [0.27, -1.0, 0], [0.05, 0, -0.58]]}, {"site": "F6", "mean": -0.78, "tensor": [[-0.85, -0.19, -0.08], [-0.23, -0.88, -0.1], [-0.11, -0.1, -0.62]]}, {"site": "F7", "mean": -1.19, "tensor": [[-1.52, -0.97, -0.32], [-0.84, -1.39, -0.28], [-0.27, -0.3, -0.66]]}, {"site": "F8", "mean": -0.82, "tensor": [[-0.57, 0.02, -0.01], [0.01, -0.65, -0.05], [0, -0.06, -1.22]]}, {"site": "F9", "mean": -0.79, "tensor": [[-0.66, -0.02, 0], [0, -0.71, 0.16], [0, 0.16, -1.01]]}, {"site": "F10", "mean": -0.86, "tensor": [[-1.14, 0.52, 0.18], [0.51, -0.91, -0.13], [0.19, -0.15, -0.54]]}], "infrared_active_frequencies_cm-1": [51, 69, 77, 97, 109, 125, 135, 142, 155, 160, 176, 180, 195, 202, 220, 230, 237, 254, 264, 272, 280, 309, 312, 479, 542, 641, 655, 677, 688, 696, 701, 721, 767], "permittivity_that_each_adds": [0.02, 0.16, 0.09, 0.02, 0.19, 0.39, 0.33, 0.27, 0.17, 0.05, 0.03, 0.1, 0.27, 0.09, 0.15, 0.15, 0.03, 0.03, 0.07, 0.01, 0.05, 0.02, 0.0, 0.12, 0.09, 0.03, 0.11, 0.03, 0.04, 0.01, 0.03, 0.03, 0.01], "other_optical_frequencies_cm-1": [40, 52, 53, 56, 73, 78, 82, 116, 136, 144, 148, 171, 178, 188, 191, 197, 208, 225, 241, 245, 265, 271, 282, 288, 302, 317, 479, 535, 644, 668, 680, 690, 694, 720, 721, 769], "highest_polar_longitudinal_frequency_cm-1": 773}, "ground_state": {"method": "r²SCAN+rVV10", "program": "dft", "energy_above_hull_meV_per_atom": 2, "magnetic_order": "none"}, "notes_on_the_results": {"notes": ["Of the 3.19 that the ions add to the mean permittivity, 0.39 comes from the vibration at 125 cm⁻¹ (kinetic energy 80% F and 18% Ta), 0.33 from that at 135 cm⁻¹ (77% F and 18% Ta) and 0.27 from that at 195 cm⁻¹ (87% F and 12% Sb). The lowest vibration that adds 0.1 or more is at 69 cm⁻¹ (52% F, 28% Ta and 20% Sb), and adds 0.16. The polar vibrations' mean frequency, weighted by what each adds and taken over inverse squares, is 143 cm⁻¹. That leaves out those under 69 cm⁻¹, which together add only 0.02.", "The lowest optical vibration's kinetic energy is 70% F, 16% Ta and 14% Sb, and the highest one's 95% F.", "The structure's symmetry forbids piezoelectricity.", "The remaining notes are on the crystal's structure and ground state.", "The crystal's relaxation moved far from the starting structure."]}, "run_times": {"this_property": ["r²SCAN+rVV10 finite-difference Γ-point phonons with their ground state (24 atoms, 32 k-points): 3.5 min on 16 vCPUs (AMD EPYC).", "r²SCAN DFPT permittivity and Born charges with their ground state (24 atoms, 32 k-points, further k-points of its own for the field's response): 20 s on 16 vCPUs (AMD EPYC).", "Together these used 62 vCPU-minutes."]}}